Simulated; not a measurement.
{"formula": "C7H6Cl2N4", "space_group": "P2_1/c", "property": "point defect", "of": {"defect": "H vacancy", "site": ["H", "4e", 0.2301, 0.1488, 0.2001]}, "method": {"name": "r²SCAN+rVV10 supercell at one k-point, searched from several starting structures in PBEsol, corrected for its size, and set against HSE06's band edges", "program": "VASP 6.6.1, with our DFT code for the band edges and the permittivity, and pydefect 0.10.1 for the correction"}, "notes": ["The remaining notes are on the crystal's structure and ground state.", "In a crystal of molecules, the gap in r²SCAN+rVV10 was typically 35 to 45% narrower than by G₀W₀ in our tests."], "caution": "Some of these results are doubtful; see the notes after them.", "structure": {"cell": {"a": 4.127, "b": 10.005, "c": 21.21, "beta": 98.42}, "sites": [["C", "4e", 0.0611, 0.0022, 0.418], ["C", "4e", 0.0725, 0.0125, 0.9248], ["C", "4e", 0.1717, 0.0027, 0.1258], ["C", "4e", 0.1542, 0.1389, 0.4378], ["C", "4e", 0.1704, 0.1426, 0.9438], ["C", "4e", 0.2816, 0.1366, 0.1513], ["C", "4e", 0.3112, 0.6176, 0.6553], ["H", "4e", 0.1573, 0.2154, 0.1216], ["H", "4e", 0.1809, 0.5678, 0.9532], ["H", "4e", 0.2032, 0.0113, 0.5908], ["H", "4e", 0.1988, 0.5719, 0.4496], ["H", "4e", 0.2301, 0.1488, 0.2001], ["H", "4e", 0.5456, 0.1496, 0.1531], ["N", "4e", 0.0108, 0.2481, 0.9107], ["N", "4e", 0.2315, 0.74, 0.6387], ["N", "4e", 0.3879, 0.1742, 0.4842], ["N", "4e", 0.4001, 0.19, 0.9887], ["Cl", "4e", 0.2059, 0.5389, 0.8433], ["Cl", "4e", 0.3892, 0.1036, 0.7794]], "relaxed_in": "r²SCAN+rVV10", "starting_structure": "a measured one from the Crystallography Open Database"}, "values": {"host_band_gap_eV": 3.65, "stable_charges": [0], "further_charges_may_be_stable": true, "transition_levels": [], "formation_energy_with_fermi_level_at_valence_band_top_eV": {"0": 0.65}, "formation_energy_with_fermi_level_in_mid_gap_eV": 0.65, "growth_for_these_energies": {"chemical_potentials_from_elements_at_0_K_eV": {"H": -0.96}, "in_equilibrium_with": ["the phases into which the crystal would decompose, in its place", "elemental C", "solid C₂Cl₆ from the Materials Project", "solid NH₄Cl from the Materials Project"]}, "unpaired_electrons": {"0": 1}}, "ground_state": {"method": "r²SCAN+rVV10", "program": "our DFT code", "energy_above_hull_meV_per_atom": 360, "magnetic_order": "none"}, "notes_on_the_results": {"notes": ["Charges from +3 to −1 were calculated, in a supercell of 228 atoms whose images lie 10.0 Å apart. There, at one mean-value k-point, away from Γ, VASP relaxed ten defect structures with PBEsol, and then, with r²SCAN+rVV10, the best at each charge that the defect held. A relaxation stops, often at its first step in the second functional, once it is predicted to gain under 4 meV more in the first or 8 meV in the second, and that gain is counted. One that runs out of steps may have up to 50 meV left. The size correction (after Kumagai and Oba) uses a static permittivity of 2.7 to 3.8 by axis. Of three sites it is on the one that is lowest at a charge of +1, by 0.07 and 1.17 eV in PBEsol. Its other charges were started only there, and on another site its levels may differ. Of the six sites that H has, only three were calculated.", "Aligned by the mean electrostatic potential, HSE06's valence-band top lies 0.37 eV below r²SCAN+rVV10's, and its conduction-band bottom 0.39 eV above r²SCAN+rVV10's, whose gap is 2.89 eV with the supercell's settings. Unless it is said below, a deep level stays put while those edges move, so its depth changes by that edge's shift.", "It isn't clear whether one of its orbitals shifts with a band edge from r²SCAN to HSE06, which leaves its donor level (between 3.24 and 3.65 eV below the conduction-band bottom) and its acceptor level (between 3.28 and 3.65 eV above the valence-band top) unsettled.", "At a charge of 0, with one unpaired electron and 54% of the atoms' spin on two C, its nearest C (at first 1.09 Å away) moves about 0.2 Å outwards. At a charge of −1, its nearest C (at first 1.09 Å away) moves about 0.3 Å outwards.", "At a charge of +1 it or the atoms near it can rearrange, but the best such structure that was found misses being stable by 0.32 eV where it comes nearest: its nearest C (at first 1.09 Å away) moves about 0.7 Å outwards.", "By these energies the crystal can't form from Cl₂, H₂ and N₂ at 1000 K and 1 bar (−1.20 eV for Cl, −0.71 eV for H and −1.03 eV for N), so, of the growths that its competing phases allow, the one that needs the least of those gases is taken, whether or not it is the best. These energies put the crystal 354 meV per atom above its competing phases of other formulas, so it is taken as level with them, which narrows the chemical potentials' range or fixes them.", "At a charge of −1 the defect can capture a hole from the valence-band top, which frees 3.28 eV. Its luminescence isn't settled, since its level (0/−1) turns on whether one of its orbitals moves with a band edge, which is in doubt, so these numbers are only for information. The atoms then move, by 2.5 amu^½ Å in mass-weighted distance, and give 0.16 eV to phonons, so the emission peaks at 3.13 eV. Of that relaxation, 0.04 eV is the correction for the cell's size, mostly for the ions' polarisation beyond it. The motion and its forces are only those within the cell. By the forces that set off that motion, the phonons' mean energy is 111 meV, and so the Huang–Rhys factor is 1.4. That makes the band 0.31 eV wide at half its height in the cold, and 0.31 eV at 300 K. The two states' parabolas cross 15.7 eV up, which is the classical barrier to capture without light. Any error in HSE06's gap passes into these energies.", "The energy at a charge of −1 turns on whether one of its orbitals shifts with a band edge from r²SCAN to HSE06, so neither that nor its levels are settled. The charge +1 would be stable if its energy weren't taken to move with the valence-band top from r²SCAN to HSE06. In our runs HSE06 gave about two thirds of such defects a positive charge, so any level near that band may be wrong, and +1 may be stable. Whether a charge more negative than 0 is stable isn't known, since that turns on an energy that this method can't give.", "These numbers aren't settled, and are only for information. With the Fermi level at the valence-band top, the formation energy came out at 0.97 eV at a charge of +1 and 3.94 eV at −1. Counted from the valence-band top, the runs put the level (0/−1) at 3.28 eV.", "No growth is in equilibrium with so unstable a crystal. Its own atoms' chemical potentials are on average 0.35 eV higher than those that are used, and one element's may be many times that, which would shift the formation energies, but not the levels.", "HSE06 often makes so wide a gap too narrow, by a few tenths of an eV or, in the widest, by over 2 eV, so levels may lie further from one edge or both than is given, and one just inside the true gap may be missed. The edges' error also passes into the formation energies of charged states, and of those with a shallow or localised carrier.", "The remaining notes are on the crystal's structure and ground state.", "Its volume ends 6% smaller than in the measured structure from which it began. The calculation leaves out thermal and zero-point expansion."], "on_the_method": {"known_error": "This sort of defect wasn't checked systematically, but donors' levels deeper than 0.1 eV were 0.4 eV from measured ones on average, and anion vacancies' 0.6 eV; formation energies were 0.5 eV off for Schottky and Frenkel pairs, nearly all in halides, and a like calculation of neutral oxygen vacancies was 0.8 eV off."}}, "run_times": {"this_property": ["Our DFT code, r²SCAN single point, 2 runs (76 atoms): 12 s (12 k-points) and 17 s (48 k-points) on 16 vCPUs (Intel Xeon).", "Our DFT code, r²SCAN single point with band energies, 4 runs (76 atoms): from 11 s (12 k-points, bands at 8 k-points) to 31 s (12 k-points, bands at 42 k-points) on 16 vCPUs (Intel Xeon), summing to 70 s.", "Our DFT code, HSE06 single point with band energies (76 atoms, 10 k-points, bands at 2 k-points): 4.5 min on 32 vCPUs (Intel Xeon).", "Our DFT code, r²SCAN DFPT Γ-point phonons, permittivity and Born charges with their ground state (76 atoms, 20 k-points, further k-points of its own for the field's response): 4.7 min on 16 vCPUs (Intel Xeon).", "pydefect, finite-size charge corrections, 11 runs: 3 to 5 s each on 4 vCPUs, summing to 45 s.", "Its runs, timed or not, include those on the perfect crystal, and any on an element, but not those behind its hull of competing phases."]}}